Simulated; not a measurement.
{"formula": "Ca2PbZrO6", "space_group": "R3", "property": "electric field gradients and quadrupole couplings", "method": {"name": "r²SCAN", "program": "dft", "known_error": "In our tests on 74 crystals, 83 quadrupole couplings of various elements lay typically 10% from the measured ones, and within 25% four times in five, though small ones can be far off."}, "notes": ["The gradients are for atoms at rest. Vzz is the tensor's principal value of largest size. A coupling is the size of eQVzz/h, for the isotope's tabulated quadrupole moment Q (Stone, IAEA, INDC(NDS)-0833, 2021). A site's number counts its element's sites in the structure's order.", "Spin–orbit coupling is left out, which can move the gradients at and beside Pb. In our tests it moved some heavy elements' by next to nothing, and Bi's in Bi₂Se₃ by over half.", "We haven't compared a gradient at Pb with measurement, so the known error doesn't cover it.", "The remaining notes are on the crystal's structure and ground state.", "The gap in r²SCAN is typically 20 to 30% too narrow, by our tests."], "values": {"sites": {"Ca1": {"Vzz_1e21_V_per_m2": 3.04, "asymmetry": 0.0, "isotope": "43Ca", "quadrupole_coupling_size_MHz": 3.0, "highest_NQR_line_MHz": 0.643}, "Ca2": {"Vzz_1e21_V_per_m2": 2.39, "asymmetry": 0.0, "isotope": "43Ca", "quadrupole_coupling_size_MHz": 2.36, "highest_NQR_line_MHz": 0.505}, "Pb": {"Vzz_1e21_V_per_m2": 5.91, "asymmetry": 0.0}, "Zr": {"Vzz_1e21_V_per_m2": 2.49, "asymmetry": 0.0, "isotope": "91Zr", "quadrupole_coupling_size_MHz": 10.6, "highest_NQR_line_MHz": 3.18}, "O1": {"Vzz_1e21_V_per_m2": 5.54, "asymmetry": 0.2, "Vzz_axis": "towards a neighbouring Pb", "isotope": "17O", "quadrupole_coupling_size_MHz": 3.43, "highest_NQR_line_MHz": 1.02}, "O2": {"Vzz_1e21_V_per_m2": 8.58, "asymmetry": 0.05, "Vzz_axis": "towards a neighbouring Pb", "isotope": "17O", "quadrupole_coupling_size_MHz": 5.31, "highest_NQR_line_MHz": 1.59}}}, "structure": {"cell": {"a": 5.704, "c": 14.548}, "sites": [["Ca", "3a", 0, 0, 0], ["Ca", "3a", 0, 0, 0.4997], ["Pb", "3a", 0, 0, 0.2222], ["Zr", "3a", 0, 0, 0.7223], ["O", "9b", 0.067, 0.7226, 0.7892], ["O", "9b", 0.0712, 0.3599, 0.2916]], "relaxed_in": "r²SCAN", "starting_structure": "a calculated one from the Alexandria database"}, "ground_state": {"method": "r²SCAN", "program": "dft", "energy_above_hull_meV_per_atom": 25, "magnetic_order": "none"}, "notes_on_the_results": {"notes": ["By Löwdin's projections, O1's p orbital along the axis of Vzz holds 1.57 electrons, and the two across it 1.73 each on average; O2's p orbital along the axis of Vzz holds 1.52 electrons, and the two across it 1.75 each on average. These counts move charge from anions to cations, so they compare only between sites with like neighbours, and to about 0.03 electron. In our tests such counts followed large changes of a gradient, but not always those of about 10%."]}, "run_times": {"this_property": ["r²SCAN single point with electric field gradients (10 atoms, 7×7×7 k-mesh): 26 s on 4 vCPUs (Intel Xeon).", "r²SCAN single point (10 atoms, 7×7×7 k-mesh): 37 s on 4 vCPUs (Intel Xeon).", "Together these used 4.2 vCPU-minutes."]}}